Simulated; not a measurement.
{"material": "amorphous SiO₂/largely crystalline HfO₂ with an oxide layer of 50% Ga and 50% Tc", "family": "dipole layers between amorphous silica and largely crystalline hafnia", "design": {"dopant": "Ga", "codopant": "Tc", "share": 50}, "added_cations_1e14_per_cm2": {"Ga": 3.63, "Tc": 3.63}, "method": "Learned potentials made this structure. NEP89 quenched the two films, and PET-MAD relaxed them, and then, with every mass set to 25 u, melted the middle of the stack at 5000 K, held it at 3200 K for 4.5 ps, cooled it to 1400 K in 9 ps and then to 100 K, and relaxed it. r²SCAN at 500 eV (PAW, Γ point, dipole correction) then relaxed it for up to 12 steps, towards 0.12 eV/Å. Atoms tagged 0 stayed where the potentials put them, and those tagged 2 moved as one body. The undoped stacks' and crystalline oxides' values were calculated beforehand in the DFT code, with the same PAW files. A threshold shift is the vacuum step of a blank, which is the same stack with a layer of HfO₂, less this stack's. In trials with Tc alone, no chain of bonds joined the silica to the hafnia in 8 of 11 cells. The shift of such a cell is that of two separate faces with the oxide between them, and not of a bonded gate stack.", "check_against_measurements": "This method missed its check: for six elements, differences between mean shifts were 0.32 V off, where 0.25 was allowed and predicting no change gives 0.44. That supports a large change's direction, and not its size. The other quantities are unchecked. No measured shift was compared for Ga. No measured shift was compared for Tc.", "limits": "There is no silicon channel, gate metal or fixed charge, and the layer was put at the interface by hand. The potentials have no explicit long-range electrostatics. PET-MAD's energies favour large dipoles more than r²SCAN's do, so it probably exaggerates differences between layers. The slab's free faces can set its gap. The melt's height is fixed by an assumed volume for each oxide, which the added thickness mostly repeats.", "note": "This is one small glass. Its step scatters from glass to glass by 0.6 to 1.2 V, depending on the layer, so only the mean of many is a prediction. A state's shares are as the DFT code divides it among the atoms, and another division would give other shares.", "zero_of_the_shifts": "The blank only adds HfO₂ to HfO₂, which should shift nothing, yet its vacuum step lies 0.26 ± 0.05 V from that of the stack with no layer, for an unknown cause. So the zero of these shifts is unsure by about that much, and those from the blank were mostly more negative than the measured ones. This layer's mean shift is negative from the blank and positive from the stack with no layer, so the calculation doesn't show which way it moves a threshold.", "threshold_shift_of_all_cells_V": {"mean": -0.066, "standard_error": 0.079, "cells": 108, "mean_from_the_stack_with_no_layer": 0.228}, "r2SCAN": {"vacuum_step_hafnia_less_silica_eV": -2.62, "slab_gap_eV": 0.989, "highest_filled_state_shares": {"O": 0.96, "Si": 0.03, "Hf": 0.01, "Tc": 0.0, "Ga": 0.0}, "lowest_empty_state_shares": {"O": 0.47, "Si": 0.01, "Hf": 0.01, "Tc": 0.49, "Ga": 0.02}, "threshold_shift_V": 0.93, "largest_force_left_eV_per_angstrom": 0.106, "dopants": {"Ga": {"effective_coordination_number": 4.37, "oxygen_bond_angstrom": 1.879, "share_of_its_oxygens_on_Si": 0.06, "share_of_its_oxygens_on_Hf": 0.71}, "Tc": {"effective_coordination_number": 4.03, "oxygen_bond_angstrom": 1.727, "share_of_its_oxygens_on_Si": 0.06, "share_of_its_oxygens_on_Hf": 0.29}}, "Si_O_Si_bridges": 45, "oxygens_on_one_Si": 6, "O_O_bonds": 0}, "structure_from_the_learned_potentials": {"cell_angstrom": [10.5, 10.5, 30.0], "elements": "O O O O O O O O O Si O O Si Si O Si Si Si O O O O O O O Si O O O O O Si O O O O O O O O O O Si Si Si O Si O O O Si O O O Si Si O O Si Si Si O Si O Si Si O O Si O Si Si O Hf O O O O O O O Hf Hf O O O Hf Hf O Hf O O O Hf Hf O Hf O O O Hf O O O O O O Hf O O O O Hf O O Hf O Hf Hf O O O O Hf O Hf O O O O O Hf O Hf Hf O Hf Hf O Hf O Hf O O Tc O Tc Tc O O O O Ga O O O O O O O O Tc Ga Ga O O O O O O O Ga", "tags": "1001000100101011101011011101100011011110001100100000001011101111101100002221211212211121211222111111121212112122211111221221121112222212212221221111111111111111111111111111", "positions_angstrom": [[2.081, 2.274, 10.154], [7.977, 2.748, 6.65], [0.426, 9.484, 7.233], [2.653, 9.767, 12.46], [2.584, 2.646, 5.523], [4.185, 0.449, 5.984], [9.515, 9.741, 5.046], [1.45, 5.742, 9.523], [2.039, 4.202, 7.549], [7.746, 1.691, 7.846], [0.009, 9.82, 12.144], [6.371, 1.012, 7.389], [2.543, 0.966, 9.279], [0.568, 9.525, 5.606], [5.681, 4.357, 12.613], [5.296, 5.033, 9.458], [1.422, 6.02, 11.106], [9.56, 9.828, 8.02], [6.398, 10.234, 10.044], [1.297, 8.131, 5.109], [8.598, 6.226, 9.822], [4.158, 0.785, 9.368], [8.597, 4.931, 5.409], [8.582, 8.193, 11.568], [7.523, 2.074, 9.415], [2.195, 2.954, 11.663], [0.085, 3.268, 6.021], [7.875, 5.753, 12.243], [5.709, 6.082, 10.651], [8.351, 9.051, 7.265], [9.152, 0.88, 7.85], [5.559, 10.349, 6.642], [3.69, 2.636, 12.252], [10.428, 6.216, 11.688], [2.138, 6.81, 7.284], [1.96, 10.06, 9.927], [9.649, 9.455, 9.58], [6.186, 1.915, 11.667], [2.007, 4.599, 11.706], [9.245, 4.48, 7.993], [2.243, 1.184, 7.675], [7.773, 6.522, 7.36], [8.907, 6.622, 11.352], [6.082, 7.973, 14.429], [9.147, 3.828, 6.484], [1.614, 5.299, 5.226], [5.115, 3.125, 11.696], [8.038, 7.598, 5.023], [1.598, 0.23, 5.273], [6.657, 4.666, 8.62], [1.607, 3.85, 6.031], [4.051, 5.562, 8.543], [10.165, 6.702, 6.389], [6.602, 9.758, 5.502], [7.097, 1.071, 10.634], [1.216, 6.734, 5.949], [6.218, 2.78, 17.393], [5.829, 7.04, 13.138], [4.969, 9.867, 9.402], [2.69, 1.112, 6.106], [6.255, 5.82, 12.177], [2.173, 7.463, 11.269], [9.279, 9.611, 11.161], [4.174, 8.832, 10.354], [2.689, 9.019, 11.041], [8.066, 5.465, 8.54], [4.835, 3.669, 10.189], [8.37, 0.444, 11.4], [8.619, 6.443, 5.987], [5.19, 9.317, 7.874], [2.451, 5.576, 8.297], [8.099, 9.102, 5.653], [5.561, 3.96, 23.16], [4.092, 7.461, 24.547], [2.796, 2.214, 24.922], [9.786, 9.143, 17.747], [5.238, 9.21, 24.972], [9.374, 2.025, 20.739], [1.189, 2.155, 12.639], [8.091, 3.962, 22.97], [0.197, 0.212, 15.093], [6.678, 5.71, 23.45], [1.427, 2.214, 23.447], [1.661, 2.216, 21.273], [1.686, 3.95, 19.3], [8.432, 6.408, 17.357], [1.428, 9.212, 23.445], [5.556, 2.158, 19.583], [10.489, 2.21, 24.974], [2.938, 0.422, 20.808], [1.762, 7.402, 19.306], [2.797, 9.215, 24.919], [2.795, 5.717, 24.921], [4.091, 0.461, 24.55], [8.183, 3.903, 20.849], [2.57, 1.669, 17.276], [3.021, 3.888, 20.788], [6.764, 2.035, 14.685], [2.848, 6.864, 17.041], [6.802, 4.759, 15.472], [7.84, 8.407, 17.183], [2.842, 7.462, 22.962], [1.664, 9.113, 21.31], [5.236, 5.71, 24.972], [2.861, 0.566, 14.773], [8.046, 5.714, 24.926], [4.18, 2.136, 21.093], [5.604, 9.345, 19.549], [0.311, 3.963, 23.16], [6.863, 9.235, 21.331], [0.312, 7.463, 23.159], [10.49, 9.212, 24.972], [9.342, 7.462, 24.552], [4.265, 3.665, 19.11], [6.87, 2.198, 21.309], [0.412, 2.342, 19.452], [4.175, 9.211, 21.036], [0.458, 8.948, 19.495], [4.09, 3.96, 24.55], [8.092, 0.462, 22.968], [1.365, 0.351, 19.466], [8.048, 2.214, 24.927], [8.093, 7.461, 22.968], [1.169, 0.317, 13.364], [1.723, 5.684, 21.289], [6.679, 2.213, 23.452], [4.344, 0.477, 19.192], [10.009, 5.892, 15.033], [4.294, 5.694, 20.719], [2.841, 0.463, 22.964], [5.563, 0.463, 23.16], [9.344, 0.461, 24.551], [0.313, 0.462, 23.156], [1.427, 5.714, 23.446], [3.08, 7.432, 20.814], [5.238, 2.211, 24.977], [6.679, 9.212, 23.45], [8.15, 0.471, 20.892], [5.565, 7.461, 23.159], [9.341, 3.962, 24.554], [8.047, 9.215, 24.925], [8.227, 7.577, 20.841], [2.839, 3.963, 22.966], [10.489, 5.713, 24.975], [6.034, 3.289, 15.753], [5.102, 0.725, 16.357], [3.368, 0.48, 16.402], [4.403, 7.398, 17.186], [7.979, 10.323, 16.321], [6.917, 0.497, 19.312], [10.059, 1.588, 17.877], [9.166, 3.776, 16.56], [5.357, 5.168, 19.282], [0.544, 5.602, 17.604], [5.964, 9.548, 14.082], [7.26, 8.015, 19.15], [7.383, 7.743, 15.346], [5.75, 8.871, 17.4], [9.408, 9.433, 20.709], [3.041, 9.406, 17.028], [4.397, 3.481, 15.437], [9.645, 5.39, 16.589], [9.813, 0.288, 16.653], [0.647, 5.64, 19.605], [6.768, 3.993, 19.485], [9.787, 4.298, 19.795], [4.799, 7.515, 15.395], [9.912, 7.059, 19.985], [4.343, 7.738, 19.063], [7.377, 5.776, 21.289], [5.396, 5.95, 17.584], [6.604, 0.269, 15.221]]}, "structure_after_r2SCAN": {"cell_angstrom": [10.5, 10.5, 30.0], "elements": "O O O O O O O O O Si O O Si Si O Si Si Si O O O O O O O Si O O O O O Si O O O O O O O O O O Si Si Si O Si O O O Si O O O Si Si O O Si Si Si O Si O Si Si O O Si O Si Si O Hf O O O O O O O Hf Hf O O O Hf Hf O Hf O O O Hf Hf O Hf O O O Hf O O O O O O Hf O O O O Hf O O Hf O Hf Hf O O O O Hf O Hf O O O O O Hf O Hf Hf O Hf Hf O Hf O Hf O O Tc O Tc Tc O O O O Ga O O O O O O O O Tc Ga Ga O O O O O O O Ga", "tags": "1001000100101011101011011101100011011110001100100000001011101111101100002221211212211121211222111111121212112122211111221221121112222212212221221111111111111111111111111111", "positions_angstrom": [[2.101, 2.272, 10.133], [7.977, 2.748, 6.65], [0.426, 9.484, 7.233], [2.738, 9.742, 12.427], [2.584, 2.646, 5.523], [4.185, 0.449, 5.984], [9.515, 9.741, 5.046], [1.449, 5.738, 9.522], [2.039, 4.202, 7.549], [7.746, 1.691, 7.846], [0.035, 9.818, 12.113], [6.371, 1.012, 7.389], [2.557, 0.958, 9.267], [0.568, 9.525, 5.606], [5.705, 4.327, 12.58], [5.292, 5.016, 9.434], [1.432, 6.014, 11.099], [9.56, 9.828, 8.02], [6.41, 10.21, 10.046], [1.297, 8.131, 5.109], [8.6, 6.242, 9.813], [4.17, 0.773, 9.382], [8.597, 4.931, 5.409], [8.594, 8.183, 11.597], [7.524, 2.061, 9.422], [2.201, 2.957, 11.633], [0.085, 3.268, 6.021], [7.894, 5.724, 12.217], [5.706, 6.062, 10.624], [8.351, 9.051, 7.265], [9.152, 0.88, 7.85], [5.559, 10.349, 6.642], [3.691, 2.636, 12.238], [10.438, 6.208, 11.678], [2.138, 6.81, 7.284], [1.975, 10.049, 9.919], [9.639, 9.44, 9.579], [6.175, 1.882, 11.662], [2.025, 4.599, 11.699], [9.245, 4.48, 7.993], [2.243, 1.184, 7.675], [7.773, 6.522, 7.36], [8.922, 6.617, 11.339], [6.224, 8.032, 14.238], [9.147, 3.828, 6.484], [1.614, 5.299, 5.226], [5.115, 3.099, 11.663], [8.038, 7.598, 5.023], [1.598, 0.23, 5.273], [6.657, 4.666, 8.62], [1.607, 3.85, 6.031], [4.051, 5.562, 8.543], [10.165, 6.702, 6.389], [6.602, 9.758, 5.502], [7.104, 1.05, 10.631], [1.216, 6.734, 5.949], [6.462, 2.767, 17.207], [5.844, 7.021, 13.057], [4.982, 9.858, 9.395], [2.69, 1.112, 6.106], [6.28, 5.779, 12.12], [2.182, 7.455, 11.266], [9.281, 9.601, 11.157], [4.191, 8.791, 10.316], [2.717, 8.994, 11.002], [8.066, 5.465, 8.54], [4.839, 3.649, 10.165], [8.367, 0.426, 11.418], [8.619, 6.443, 5.987], [5.19, 9.317, 7.874], [2.451, 5.576, 8.297], [8.099, 9.102, 5.653], [5.821, 3.951, 22.964], [4.352, 7.451, 24.351], [3.056, 2.204, 24.726], [9.955, 9.133, 17.612], [5.498, 9.201, 24.777], [9.618, 2.014, 20.568], [1.187, 2.153, 12.595], [8.351, 3.952, 22.774], [0.436, 0.142, 15.051], [6.938, 5.701, 23.255], [1.687, 2.204, 23.252], [1.913, 2.213, 21.072], [1.925, 3.947, 19.112], [8.701, 6.41, 17.085], [1.689, 9.203, 23.249], [5.794, 2.145, 19.377], [10.75, 2.201, 24.778], [3.178, 0.418, 20.604], [1.961, 7.379, 19.112], [3.057, 9.206, 24.724], [3.055, 5.707, 24.725], [4.352, 0.451, 24.354], [8.422, 3.888, 20.658], [2.823, 1.742, 17.123], [3.258, 3.886, 20.581], [7.058, 2.058, 14.512], [3.001, 6.913, 16.82], [6.982, 4.774, 15.311], [8.019, 8.386, 16.976], [3.102, 7.453, 22.767], [1.9, 9.099, 21.108], [5.496, 5.7, 24.777], [3.033, 0.738, 14.579], [8.306, 5.704, 24.731], [4.423, 2.139, 20.889], [5.843, 9.356, 19.352], [0.571, 3.954, 22.965], [7.101, 9.232, 21.131], [0.572, 7.453, 22.964], [10.75, 9.203, 24.777], [9.602, 7.452, 24.357], [4.5, 3.656, 18.905], [7.11, 2.19, 21.102], [0.64, 2.339, 19.269], [4.421, 9.198, 20.844], [0.664, 8.94, 19.297], [4.35, 3.95, 24.355], [8.352, 0.453, 22.772], [1.59, 0.34, 19.28], [8.308, 2.205, 24.732], [8.353, 7.452, 22.773], [1.251, 0.302, 13.268], [1.975, 5.68, 21.102], [6.939, 2.203, 23.257], [4.576, 0.474, 19.004], [10.391, 6.039, 14.82], [4.535, 5.758, 20.436], [3.101, 0.453, 22.768], [5.824, 0.453, 22.965], [9.604, 0.451, 24.355], [0.573, 0.453, 22.961], [1.687, 5.704, 23.251], [3.278, 7.445, 20.626], [5.498, 2.202, 24.781], [6.94, 9.202, 23.254], [8.392, 0.466, 20.698], [5.826, 7.452, 22.964], [9.602, 3.952, 24.358], [8.307, 9.205, 24.73], [8.444, 7.563, 20.642], [3.099, 3.953, 22.77], [10.749, 5.703, 24.779], [6.265, 3.28, 15.568], [5.312, 0.739, 16.122], [3.568, 0.563, 16.183], [4.566, 7.432, 16.996], [8.172, 10.302, 16.137], [7.156, 0.481, 19.114], [10.205, 1.605, 17.742], [9.48, 3.823, 16.174], [5.599, 5.137, 19.053], [0.794, 5.578, 17.41], [6.162, 9.592, 13.854], [7.435, 7.944, 18.958], [7.509, 7.745, 15.154], [5.971, 8.88, 17.215], [9.629, 9.416, 20.517], [3.216, 9.485, 16.771], [4.622, 3.43, 15.261], [9.951, 5.43, 16.317], [9.98, 0.281, 16.543], [0.877, 5.637, 19.407], [7.014, 3.999, 19.282], [10.029, 4.293, 19.628], [4.905, 7.658, 15.239], [10.128, 7.039, 19.808], [4.432, 7.864, 18.791], [7.616, 5.756, 21.106], [5.548, 6.001, 17.381], [6.838, 0.286, 15.0]]}, "run_times": ["melt and quench of 2 cells with the learned potential PET-MAD, 64 runs (172 atoms): 3,094 to 6,171 s each on 4 vCPUs (AMD EPYC, Intel Xeon).", "r²SCAN relaxation, 128 runs (172 atoms): 133 to 1,219 s each on 16 vCPUs (AMD EPYC, Intel Xeon).", "HSE06 single point, 4 runs (172 atoms): 680 to 1,584 s each on 16 vCPUs (AMD EPYC, Intel Xeon)."]}